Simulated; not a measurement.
{"formula": "SrCN2", "space_group": "Pnma", "property": "point defect", "of": {"defect": "Li on Sr's site"}, "method": {"name": "r²SCAN supercell at one k-point, searched from several starting structures in PBEsol, corrected for its size, and set against HSE06's band edges", "program": "VASP 6.6.1, with our DFT code for the band edges and the permittivity, and pydefect 0.10.1 for the correction", "known_error": "Twenty-four acceptors' levels were 0.26 eV from measured ones on average, and mostly too deep, and localised holes were up to 0.8 eV too deep; formation energies were 0.5 eV off for Schottky and Frenkel pairs, nearly all in halides, and a like calculation of neutral oxygen vacancies was 0.8 eV off."}, "notes": ["Charges from +1 to −1 were calculated, in a supercell of 64 atoms whose images lie 9.6 Å apart. There, at one mean-value k-point, away from Γ, VASP relaxed seven defect structures with PBEsol, and then, with r²SCAN, the best at each charge that the defect held. A relaxation stops, often at its first step in the second functional, once it is predicted to gain under 4 meV more in the first or 8 meV in the second, and that gain is counted. One that runs out of steps may have up to 50 meV left. The size correction (after Kumagai and Oba) uses a static permittivity of 6.3 to 8.7 by axis.", "The remaining notes are on the crystal's structure and ground state.", "The gap in r²SCAN is typically 20 to 30% too narrow, by our tests."], "caution": "Some of these results are doubtful; see the notes after them.", "structure": {"cell": {"a": 12.448, "b": 3.966, "c": 5.401}, "sites": [["Sr", "4c", 0.1308, 0.25, 0.1131], ["C", "4c", 0.377, 0.25, 0.1143], ["N", "4c", 0.3274, 0.25, 0.9168], ["N", "4c", 0.4234, 0.25, 0.3151]], "relaxed_in": "r²SCAN", "starting_structure": "a calculated one from the Materials Project"}, "values": {"host_band_gap_eV": 4.84, "stable_charges": [0, -1], "further_charges_may_be_stable": true, "transition_levels": [{"charges": "0/-1", "above_valence_band_eV": 1.35, "below_conduction_band_eV": 3.48, "kind": "hole localised at the defect"}], "formation_energy_with_fermi_level_at_valence_band_top_eV": {"0": 2.95, "-1": 4.31}, "formation_energy_with_fermi_level_in_mid_gap_eV": 1.89, "growth_for_these_energies": {"favours_the_defect": "most", "chemical_potentials_from_elements_at_0_K_eV": {"Li": -0.88, "Sr": -1.87}, "in_equilibrium_with": ["elemental C", "N₂ gas at 1000 K and 1 bar", "solid Li₂CN₂ from the Materials Project"]}, "unpaired_electrons": {"0": 1, "-1": 0}, "capture_of_a_carrier": {"charge_before": 0, "captures": "electron", "zero_phonon_line_eV": 3.48, "relaxation_energy_eV": 0.87, "mean_phonon_energy_meV": 55, "huang_rhys_factor": 15.8, "classical_barrier_to_nonradiative_capture_eV": 1.96, "emission_peak_if_radiative_eV": 2.61, "emission_width_at_300_K_eV": 0.58}}, "ground_state": {"method": "r²SCAN", "program": "our DFT code", "energy_above_hull_meV_per_atom": 0, "magnetic_order": "none"}, "notes_on_the_results": {"notes": ["Aligned by the mean electrostatic potential, HSE06's valence-band top lies 0.51 eV below r²SCAN's, and its conduction-band bottom 0.30 eV above r²SCAN's, whose gap is 4.02 eV with the supercell's settings. Unless it is said below, a deep level stays put while those edges move, so its depth changes by that edge's shift.", "At the level (0/−1) the hole is localised on and around one N (one with 1 C and 2 Sr neighbours). Its energy is taken from the orbital that it empties, in the distorted cell with that orbital filled, since r²SCAN would spread it out, and moves with the valence-band top from r²SCAN to HSE06. It isn't known whether the defect can turn positive, since no starting structure put a second hole into the first one's distortion.", "At a charge of −1, it has 3 N at 2.09 to 2.11 Å, where Sr had 6 N at 2.61 to 2.67 Å and 1 C at 3.06 Å (of which 1 C is now 3.76 Å away and 3 N are now 3.50 to 3.56 Å away), and lies 0.9 Å off the site. At a charge of 0 the defect has the localised hole. 47% of its orbital is on one N, with 43% on another N nearby. The first N's bond to C, of 1.22 Å, hardly changes, and its 2 bonds to Sr, of 2.52 to 2.56 Å, lengthen by between 0.12 and 0.15 Å.", "At a charge of 0 the defect can capture an electron from the conduction-band bottom, which frees 3.48 eV. The atoms then move, by 3.4 amu^½ Å in mass-weighted distance, and give 0.87 eV to phonons, so the emission peaks at 2.61 eV. Of that relaxation, 0.35 eV is the correction for the cell's size, mostly for the ions' polarisation beyond it. The motion and its forces are only those within the cell. By the forces that set off that motion, the phonons' mean energy is 55 meV, and so the Huang–Rhys factor is 16. That makes the band 0.52 eV wide at half its height in the cold, and 0.58 eV at 300 K. The two states' parabolas cross 2.0 eV up, which is the classical barrier to capture without light. Any error in HSE06's gap passes into these energies. Stiff modes rule the phonons' mean energy, so the Huang–Rhys factor is a lower bound. The electron is taken from its band's edge, though by this method it first traps itself in this crystal, by 0.48 eV, which would lower the zero-phonon line by as much. In our tests in GaN, this method's emission peaks were 0.15 to 0.9 eV too low.", "By this method a hole also traps itself in the perfect crystal, by 0.43 eV, so no more than the rest of its depth binds it to the defect.", "N₂ is taken as no richer than at 1000 K and 1 bar, and all else is at 0 K. With the Fermi level less than 0.53 eV below the conduction-band bottom its energy is below zero, so it would form until it had pushed the Fermi level back.", "Only the nearest neighbours are listed, so longer bonds may be left out. HSE06 often makes so wide a gap too narrow, by a few tenths of an eV or, in the widest, by over 2 eV, so levels may lie further from one edge or both than is given, and one just inside the true gap may be missed. The edges' error also passes into the formation energies of charged states, and of those with a shallow or localised carrier."]}, "run_times": {"this_property": ["Our DFT code, r²SCAN single point (16 atoms, 40 k-points): 4 s on 4 vCPUs (Intel Xeon 6975P-C).", "Our DFT code, HSE06 single point with band energies (16 atoms, 30 k-points, bands at 4 k-points): 36 s on 16 vCPUs (AMD EPYC).", "Our DFT code, r²SCAN single point with band energies (16 atoms, 72 k-points, bands at 4 k-points): 8 s on 4 vCPUs (AMD EPYC 9R45).", "Our DFT code, r²SCAN DFPT Γ-point phonons, permittivity and Born charges with their ground state (16 atoms, 40 k-points, further k-points of its own for the field's response): 26 s on 16 vCPUs (AMD EPYC).", "pydefect, finite-size charge corrections, 15 runs: 2 to 5 s each on 4 vCPUs (AMD EPYC), summing to 47 s.", "Its runs, timed or not, include those on the perfect crystal, and any on an element, but not those behind its hull of competing phases."]}}